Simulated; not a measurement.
{"formula": "PuO2", "space_group": "Fm-3m", "property": "band gap", "method": {"name": "HSE06, without phonons or spin–orbit coupling", "program": "dft", "known_error": "In our tests on four magnetic dioxides of actinides, HSE06 missed the measured gap by 0.3 eV on average."}, "notes": ["Whether the gap is direct is judged in the zone of the magnetic cell, which is twice as large as the crystal's primitive cell and folds its bands.", "Spin–orbit coupling, which is left out, splits a partly filled f shell, and may change this gap markedly.", "The remaining notes are on the crystal's structure and ground state.", "A partly filled 5f shell has several states in r²SCAN, and a calculation can end in one that is up to 0.1 eV per atom above the lowest, with another gap and another ranking of the magnetic orders.", "r²SCAN puts the filled 5f levels of plutonium too high and the empty ones too low, so the real gap may be much wider than r²SCAN's, as it was by 1.5 to 2 eV in our tests of three dioxides.", "r²SCAN can choose the wrong magnetic order, or give one to a crystal that really has none."], "caution": "The crystal's structure or ground state is in some doubt; see the notes after the results.", "structure": {"cell": {"a": 5.403}, "sites": [["Pu", "4a", 0, 0, 0], ["O", "8c", 0.25, 0.25, 0.25]], "relaxed_in": "r²SCAN", "starting_structure": "a measured one from the Crystallography Open Database"}, "values": {"band_gap_eV": 3.01, "gap_type": "indirect", "least_direct_gap_eV": 3.26, "band_gap_with_spin_orbit_eV": null}, "measured": ["The measured optical gap is 2.8 ± 0.1 eV, from a fit that assumes a direct gap, at room temperature, by optical absorption, on an epitaxial film, taken here to be of the form with space group Fm-3m (McCleskey et al., Journal of Applied Physics, 2013).", "A measured optical gap includes the effect of vibrations, which usually narrow it, by as much as 1 eV in the widest gaps. The exciton's binding lowers it too, and only some calculations include that. It can lie above a calculated one where the gap is indirect or forbidden, or where it is read from a Tauc plot, which depends on the kind of transition that is assumed."], "ground_state": {"method": "r²SCAN", "program": "dft", "energy_above_hull_meV_per_atom": 0, "band_gap_eV": 1.28, "band_gap_with_spin_orbit_eV": 1.04, "magnetic_order": "antiferromagnetic"}, "notes_on_the_results": {"notes": ["HSE06 with spin–orbit coupling isn't set up here for magnets. The change that the coupling makes in r²SCAN would leave a gap of 2.77 eV, but what it does to this partly filled shell there needn't hold in HSE06.", "The remaining notes are on the crystal's structure and ground state.", "The ground state's moments on plutonium are the spins alone, without the orbital moments that spin–orbit coupling brings. The real moments on plutonium, and their order, may be quite different, or they may vanish.", "A distortion to a lower symmetry strains the crystal by up to 0.9% and shifts atoms by up to 0.03 Å, which is averaged out in the structure that is given.", "A run with spin–orbit coupling can settle in several states, so it was started both afresh and from the saved density of a run without the coupling. The start from the density gives the values with the coupling, since it ended 62 meV per Pu atom below the fresh start, which had a gap of 0.59 eV. These starts can't rule out a still lower state. Each run that read the density was on the DFT code, and its time includes a repeat of the run that saved it."]}, "run_times": {"this_property": ["HSE06 single point with band energies, 2 runs (6 atoms, 108 k-points, bands at 5 k-points, spin-polarised): 60 to 89 s each on 16 vCPUs (AMD EPYC).", "PBEsol+U single point, 4 runs (6 atoms, 32 k-points, spin-polarised): 4 to 29 s each on 4 vCPUs (Intel Xeon), summing to 43 s.", "PBEsol+U search for the lowest filling of the orbitals (6 atoms, 32 k-points, spin-polarised, light settings): 3.5 min on 4 vCPUs (Intel Xeon).", "Together these used 56 vCPU-minutes."]}}